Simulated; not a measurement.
{"material": "amorphous Sb₁₉As₉Se₇₂", "nominal_atomic_percent": {"As": 9.0, "Sb": 19.0, "Se": 72.0}, "how_its_cells_were_made": "A learned potential (a NEP) cooled 6 melts of about 100 atoms (starting temperature 1200 K) at 0.7 K/ps, under 0.3 GPa, and another, PET-MAD, annealed them. VASP, in r²SCAN+rVV10 without spin, then relaxed each glass's atoms and volume at 0 K. The melts were cooled under a load, which was chosen to bring six trial glasses near their measured densities. So fast a quench leaves more disorder than a real glass has, and the composition may really crystallise or unmix.", "cell": "Number 6 of 6. One cell's values scatter about the glass's.", "atoms_in_the_cell": {"As": 9, "Sb": 19, "Se": 72}, "structure": {"method": "A learned potential's quench, last relaxed in r²SCAN+rVV10 by our DFT code.", "cubic_cell_side_angstrom": 14.451, "positions_angstrom": {"As": [[4.65, 8.69, 8.7], [6.11, 7.51, 12.29], [10.72, 5.51, 4.99], [5.31, 5.61, 7.5], [1.88, 8.52, 2.07], [3.72, 0.44, 14.38], [14.42, 0.33, 10.17], [9.38, 2.12, 2.37], [5.58, 13.23, 6.86]], "Sb": [[10.5, 6.2, 8.88], [2.57, 4.63, 3.63], [0.7, 0.39, 4.61], [2.32, 11.16, 7.97], [0.79, 3.35, 7.02], [11.22, 13.9, 14.33], [13.64, 6.85, 14.13], [8.03, 5.12, 14.29], [9.3, 11.58, 3.35], [9.68, 8.67, 12.06], [14.12, 10.7, 13.99], [11.01, 9.22, 5.8], [12.18, 10.93, 9.88], [0.37, 0.91, 0.65], [5.3, 11.17, 13.75], [8.51, 12.49, 8.9], [8.73, 0.01, 5.61], [9.66, 7.82, 2.22], [10.76, 1.33, 11.11]], "Se": [[10.84, 11.99, 7.87], [0.72, 10.09, 4.56], [5.46, 0.52, 12.78], [9.2, 6.47, 6.61], [12.36, 7.05, 11.81], [2.04, 5.59, 12.11], [1.59, 3.21, 0.23], [6.27, 3.13, 10.13], [7.78, 5.83, 11.74], [4.89, 8.98, 4.1], [4.94, 10.85, 9.39], [6.04, 3.04, 2.08], [7.41, 11.61, 6.69], [12.89, 13.28, 11.17], [14.21, 8.13, 10.84], [2.14, 0.99, 2.58], [2.48, 1.7, 5.98], [10.55, 11.14, 11.93], [7.15, 4.25, 8.28], [8.91, 14.25, 13.09], [11.63, 3.0, 7.86], [13.73, 4.12, 3.46], [4.22, 12.82, 1.03], [5.34, 12.86, 11.75], [7.2, 9.52, 11.6], [1.41, 5.58, 5.74], [12.8, 6.44, 7.7], [14.44, 11.36, 6.42], [3.87, 12.18, 5.5], [12.24, 3.32, 10.14], [4.42, 7.16, 10.53], [4.87, 5.9, 3.75], [11.74, 11.13, 4.13], [8.38, 9.24, 4.01], [7.42, 7.46, 0.71], [10.83, 0.16, 2.35], [14.12, 12.34, 1.63], [7.27, 1.05, 1.81], [8.66, 2.06, 12.56], [1.86, 9.34, 14.24], [0.95, 6.18, 10.14], [1.49, 11.64, 2.99], [2.62, 4.01, 8.81], [12.5, 3.57, 1.44], [4.28, 8.52, 1.9], [0.32, 4.1, 12.9], [1.23, 11.22, 10.35], [10.04, 8.7, 9.45], [9.4, 11.09, 0.75], [12.61, 9.04, 0.79], [7.17, 12.06, 0.89], [11.6, 5.6, 0.76], [13.19, 2.22, 4.72], [6.39, 7.83, 7.32], [1.55, 6.13, 1.67], [12.17, 1.69, 13.3], [2.93, 2.07, 10.1], [2.56, 8.54, 7.59], [5.0, 1.38, 9.18], [5.69, 3.94, 14.38], [8.91, 5.61, 3.36], [9.25, 2.44, 4.76], [13.28, 8.81, 7.25], [5.76, 4.5, 5.43], [11.62, 0.64, 7.78], [1.72, 14.17, 13.24], [11.96, 7.42, 4.14], [6.23, 0.15, 4.99], [8.35, 0.56, 8.17], [5.32, 11.29, 3.84], [2.02, 13.43, 10.02], [13.91, 0.05, 7.8]]}}, "density": {"method": "The volume that VASP's r²SCAN+rVV10 gave after the learned potential's quench.", "known_error": "It was about 4% under the measured density in 32 chalcogenide glasses and films.", "g_per_cm3": 4.77}, "thermal_conductivity": {"method": "Calculated by the harmonic theory of Allen and Feldman, in r²SCAN+rVV10 without spin, by our plane-wave PAW DFT code. That relaxed the cell's atoms again at its volume, to 0.003 eV/Å, and found its force constants by perturbation theory, at 300 eV and Γ. They were interpolated to 4×4×4 wavevectors, with the long-ranged forces of the Born charges. A mode's diffusivity sums its couplings to the others by the heat flux, and we gave that sum's delta function a Gaussian's standard deviation of 0.34 meV, which is four spacings of the lower half of the modes. The modes have Bose–Einstein statistics, and the structure is frozen at every temperature. Anharmonicity, the long free paths of sound waves, any electrons' heat and a film's interfaces are left out.", "known_error": "It usually reads low, and it failed its check on changes. For about 35 chalcogenide glasses and films at room temperature, it gave a median of about 0.75 of the measured value, and 0.6 to 1.15 for eight in ten. Most bulk selenides read about 0.7, as did Ge₂Sb₂Te₅, the best-measured film, while one laboratory's films and two Te-rich glasses mostly read high. It followed the changes among bulk Ge–Ga–Se glasses, but among like tellurides it did worse than assuming none. Other temperatures are unchecked, and many such glasses soften or crystallise below 600 K.", "at_300_k_w_per_m_k": 0.149, "along_x_y_and_z_at_300_k_w_per_m_k": [0.136, 0.145, 0.167], "by_temperature_w_per_m_k": {"100 K": 0.137, "150 K": 0.144, "200 K": 0.147, "250 K": 0.149, "300 K": 0.149, "400 K": 0.15, "500 K": 0.151, "600 K": 0.151}}, "run_times": ["r²SCAN+rVV10 relaxation, perturbation theory with a field and Allen–Feldman sums in our DFT code (100 atoms): 1,299 s on 16 vCPUs (AMD EPYC)."]}